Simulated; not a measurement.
{"formula": "TiTa5C6", "space_group": "C2/m", "property": "electric field gradients and quadrupole couplings", "method": {"name": "r²SCAN", "program": "dft", "known_error": "In our tests on 74 crystals, 83 quadrupole couplings of various elements lay typically 10% from the measured ones, and within 25% four times in five, though small ones can be far off."}, "notes": ["Spin–orbit coupling is left out, which can move the gradients at and beside Ta. In our tests it moved some heavy elements' by next to nothing, and Bi's in Bi₂Se₃ by over half."], "caution": "Some of these results are doubtful; see the notes after them.", "values": {"sites": null}, "structure": {"cell": {"a": 5.44, "b": 9.424, "c": 5.439, "beta": 109.46}, "sites": [["Ti", "2a", 0, 0, 0], ["Ta", "2d", 0, 0.5, 0.5], ["Ta", "4g", 0, 0.3334, 0], ["Ta", "4h", 0, 0.1647, 0.5], ["C", "4i", 0.2482, 0, 0.7523], ["C", "8j", 0.2485, 0.1656, 0.2491]], "relaxed_in": "r²SCAN", "starting_structure": "a calculated one from the Alexandria database"}, "ground_state": {"method": "r²SCAN", "program": "dft", "energy_above_hull_meV_per_atom": 0, "magnetic_order": "none"}, "notes_on_the_results": {"notes": ["The gradients are for atoms at rest. Vzz is the tensor's principal value of largest size, in 10²¹ V/m², and η its asymmetry. C_Q is the size of eQVzz/h, for ⁴⁹Ti, which has spin 7/2 and Q = +247 mb (Stone, IAEA, INDC(NDS)-0833, 2021). A site's number counts its element's sites in the structure's order. None is given as a value, since a gradient at Ti didn't settle.", "The gradient at Ti didn't settle, since its Vzz of about −0.09 changes by 0.05 on a coarser mesh of k-points.", "Vzz at other sites: Ta1 −2.69, Ta2 +1.47, Ta3 −1.50, C1 +0.27, C2 +0.23.", "At another element's site that isn't called unsure, a coarser mesh of k-points may change the gradient by up to a quarter, or by 0.04 × 10²¹ V/m² where it is small."]}, "run_times": {"this_property": ["r²SCAN single point with electric field gradients, 2 runs (12 atoms): 12 s (9×9×9 k-mesh) and 20 s (1,470 k-points) on 16 vCPUs (AMD EPYC)."]}}